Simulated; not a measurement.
{"formula": "ScZrS3", "space_group": "P-6c2", "property": "optical response and colour of a metal", "method": {"name": "r²SCAN", "program": "dft", "known_error": "In our tests on 21 metals, its reflectance near 633 nm missed the measured one by 4 percentage points in the median, but by 19 to 28 in copper, TiN and AuAl₂, and in an earlier test by 38 in VN."}, "notes": ["The spectrum is that of independent particles, without local fields or spin–orbit coupling. The free electrons' damping isn't calculated, but taken as 0.1 eV. The transitions between bands are smeared by 0.1 eV, and their lifetimes, which would smooth peaks and dips, are left out.", "A reflectance is a flat surface's at normal incidence, and the colour is that of its mirror reflection in daylight. They and ε are means over polarisations. The film is free-standing and has that mean ε, and the sunlight is AM1.5G. The sphere is far smaller than the wavelength, and a value for a range is a mean over photon energy. The dip is the lowest clear local minimum from 390 to 750 nm, and its place is only rough.", "The lowest plasmon is taken as the first energy at which ε₁ rises through zero with an ε₂ under 2, or under 5 if that zero is sharp. The strongest peak of energy loss can lie far higher. Over 8 eV ε₁ often grazes zero, so the plasmon can be many eV wide, and another zero could have counted. Its energy hasn't been tested against measurement."], "values": {"unscreened_plasma_energy_of_free_electrons_eV": 2.84, "least_unscreened_plasma_energy_over_polarisations_eV": 1.56, "polarisation_of_plasmon_and_onset": "along c", "lowest_plasmon_eV": 19.64, "interband_onset_eV": 0.66, "reflectance_percent": {"450 nm": 26, "550 nm": 23, "633 nm": 19, "650 nm": 18}, "permittivity_at_633_nm": {"ε1": 6.0, "ε2": 2.6}, "dip_in_reflectance": {"wavelength_nm": 670, "reflectance_percent": 18}, "interband_ε2": {"0.5 eV": 2.7, "0.75 eV": 2.2, "1 eV": 3.3, "1.25 eV": 3.2, "1.5 eV": 3.3, "2 eV": 2.5, "3 eV": 4.8, "5 eV": 6.5}, "colour_CIELAB": {"L*": 54, "a*": -1, "b*": -6, "C*": 6}, "sunlight_absorbed_by_an_opaque_piece_percent": 70, "daylight_through_a_10_nm_film_percent": 67, "width_of_hyperbolic_range_eV": 0.73, "absorption_of_a_small_sphere_in_water_um2_per_um3": {"400 to 700 nm": 6.7, "700 to 1350 nm": 11}, "mean_interband_ε2_from_800_to_2500_nm": 2.9}, "structure": {"cell": {"a": 6.357, "c": 6.282}, "sites": [["Sc", "2a", 0, 0, 0], ["Zr", "2c", "1/3", "2/3", 0], ["S", "6k", 0.0166, 0.3313, 0.25]], "relaxed_in": "r²SCAN", "starting_structure": "a calculated one from the Alexandria database"}, "ground_state": {"method": "r²SCAN", "program": "dft", "energy_above_hull_meV_per_atom": 83, "magnetic_order": "none"}, "notes_on_the_results": {"notes": ["The free electrons' plasma energy is 2.84 eV (1.6 across c and 4.4 along c). The plasmon is given for light polarised along c, where the crystal conducts best. That polarisation's ε₁ first rises through zero at 1.64 eV, but with an ε₂ of 2.0 that is too damped to count as a plasmon. With such a loss a zero counts only if its width is under a fifth of its energy, and this one's width is 0.38 eV. The lowest zero that is sharp, or has little loss, is the plasmon at 19.64 eV.", "Up to 8 eV, the mean ε₂ of the transitions between bands has local peaks of 3.4 at 1.6 eV, 9.5 at 4.1 eV and 6.2 at 6.2 eV. For light polarised along c, the ε₂ of the transitions between bands first reaches 1 at 0.66 eV. A clear window, in which it stays under 1 just above the plasmon, is looked for only where the plasmon lies under 5 eV.", "At 633 nm, by axis, ε is 7.6 + 3.1i across c and 2.8 + 1.5i along c. Depending on the polarisation, it reflects 24% across c and 9% along c, a contrast of 15 points.", "Between 0.5 and 5 eV, a small sphere of it in water absorbs with its most prominent peak at 1.42 eV, where its cross-section for each volume is 19 μm² per μm³ and ε is −2.7 + 2.9i for the polarisation that absorbs most. By 5 eV that cross-section has risen further, to 49. The sphere's plasmon needs ε₁ near −3.5 and a small ε₂.", "From 0.66 eV to 1.39 eV the crystal is hyperbolic: ε₁ is negative for one polarisation and positive for another, and in both larger in size than ε₂. The loss matters least at 0.91 eV, where ε is 6.6 + 3.0i across c and −12 + 5.5i along c. Its lower end is set by the positive ε₁, and just beyond it ε is 3.7 + 3.8i across c. Its upper end is set by the negative ε₁, and just beyond it ε is −3.0 + 3.0i along c."]}, "run_times": {"this_property": ["r²SCAN single point with independent-particle optics (10 atoms, 7×7×7 k-mesh, 125 bands, k·p interpolation between the k-points): 78 s on 4 vCPUs (Intel Xeon)."]}}